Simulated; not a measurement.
{"formula": "BeGeAs2", "space_group": "I-42d", "property": "surface energy and band edges", "of": {"face": "(0 0 1)", "terminations": ["BeGe, with 2 As at 1.36 Å beneath it as cut", "2 As, with BeGe at 1.36 Å beneath it as cut"]}, "method": {"name": "r²SCAN on a slab", "program": "dft"}, "notes": ["The cut breaks 6.9 Be–As (2.26 Å) and 6.9 Ge–As (2.43 Å) bonds per nm², for the two new faces together.", "The slab's two sides differ, so its energy and stress are their means, and any pair of numbers is in the order of the terminations.", "The slab is bare and stoichiometric. A learned potential (PET-OMat) chose its cut."], "caution": "Some of these results are doubtful; see the notes after them.", "structure": {"cell": {"a": 5.4, "c": 10.849}, "sites": [["Be", "4a", 0, 0, 0], ["Ge", "4b", 0, 0, 0.5], ["As", "8d", 0.2217, 0.25, 0.125]], "relaxed_in": "r²SCAN", "starting_structure": "a calculated one from the Materials Project", "slab": {"atoms": 64, "thickness_A": 21.7, "surface_cell": {"a": 7.64, "b": 7.64, "gamma": 90.0}}}, "values": {"mean_surface_energy_J_per_m2": null, "ionisation_energy_eV": null, "electron_affinity_eV": null}, "ground_state": {"method": "r²SCAN", "program": "dft", "energy_above_hull_meV_per_atom": 0, "magnetic_order": "none"}, "notes_on_the_results": {"notes": ["As cut, the slab has an electric field inside, from a polar cut or from charge that passes between its sides, and it wasn't relaxed. Another termination of this face needn't have one. Such a field tilts a slab's levels, and makes its energy depend on its thickness. So its figures are unreliable, and none is given as a value.", "The remaining notes are on the crystal's structure and ground state.", "At its size, the gap in r²SCAN is typically 20 to 40% too narrow, by our tests, and can be under half the real one."], "on_the_method": {"known_error": "None applies, since it gives no value."}}, "run_times": {"this_property": ["The learned potential PET-OMat, first guess at the structure, which DFT may not use (8 atoms): 13 s on 4 vCPUs (AMD EPYC).", "The learned potential PET-OMat, screening and relaxations of candidate slabs, 3 runs (at most 128 atoms): from 57 s (1 face) to 4.8 min (13 faces) on 16 vCPUs (AMD EPYC), summing to 6.9 min.", "r²SCAN relaxation in a fixed cell, 14 runs (cell with vacuum): from 27 s (24 atoms, 16 k-points, 6 steps) to 6.1 min (80 atoms, 21 k-points, 6 steps) on 16 vCPUs (AMD EPYC), summing to 24 min.", "r²SCAN single point, 29 runs: from 14 s (16 atoms, 126 k-points) to 5.3 min (80 atoms, 50 k-points, cell with vacuum) on 16 vCPUs (AMD EPYC), summing to 42 min.", "r²SCAN single point, 7 runs: from 15 s (8 atoms, 225 k-points) to 1.7 min (8 atoms, 1,260 k-points) on 4 vCPUs (AMD EPYC), summing to 5.1 min.", "r²SCAN single point with band energies, 4 runs (cell with vacuum): from 71 s (40 atoms, 25 k-points, bands at 20 k-points) to 3.3 min (80 atoms, 18 k-points, bands at 18 k-points) on 16 vCPUs (AMD EPYC), summing to 9.7 min.", "r²SCAN single point with band energies, 2 runs (8 atoms, bands at 1 k-point): 8 s (5×5×5 k-mesh) and 9 s (147 k-points) on 4 vCPUs (AMD EPYC).", "HSE06 single point with band energies (8 atoms, 5×5×5 k-mesh, bands at 4 k-points): 38 s on 16 vCPUs (AMD EPYC).", "HSE06 single point, 5 runs (cell with vacuum): from 6.4 min (24 atoms, 9 k-points) to 1.7 h (48 atoms, 6 k-points) on 16 vCPUs (AMD EPYC), summing to 2.8 h.", "HSE06 single point, unfinished (48 atoms, 8 k-points, cell with vacuum): 5.0 h on 16 vCPUs (AMD EPYC).", "Together these used 148 vCPU-hours.", "These runs were for 7 cuts of its faces together."]}}